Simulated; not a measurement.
{"formula": "Ti3O5", "space_group": "C2/c", "property": "core-level binding energy in X-ray photoemission", "of": {"line": "Ti 2p3/2"}, "method": {"name": "r²SCAN+U (U = 1.4 eV on Ti) without the valence electrons' spin–orbit coupling, with a core electron taken out of one atom in a supercell of 64 atoms, and the valence electrons relaxed (ΔSCF)", "program": "dft", "known_error": "We have set no line with a U against a measurement. Without one, r²SCAN's own energies in crystals with a gap were usually too high, by up to 1.3 eV for a 1s line and 3.8 for others."}, "notes": ["Counted from the valence band's top, an energy tells as much of that top as of the atom's charge, and a spectrum that is counted from the Fermi level would lie higher.", "Whether the hole leaves its atom in the same spin state wasn't checked.", "The energies are the calculation's own, with no measured line to set their scale. In the supercell, the DFT code's search for a lower state of the electrons was off. Satellites, vibrations and surfaces are left out.", "The remaining notes are on the crystal's structure and ground state.", "A real form can lie above another if it is made at high pressure or temperature. DFT can also misrank two forms, as r²SCAN puts rutile above anatase, and hcp Co above bcc.", "r²SCAN+U can choose the wrong magnetic order, or give one to a crystal that really has none.", "A U can give moments to a compound with one d electron that really has none, as it does the metal SrVO₃, and VO₂, whose ions really pair."], "caution": "Some of these results are doubtful; see the notes after them.", "structure": {"cell": {"a": 10.406, "b": 5.056, "c": 7.191, "beta": 112.79}, "sites": [["Ti", "4a", 0, 0, 0], ["Ti", "8f", 0.1324, 0.4899, 0.227], ["O", "4e", 0, 0.1877, 0.25], ["O", "8f", 0.0744, 0.3348, 0.942], ["O", "8f", 0.1849, 0.1469, 0.6538]], "relaxed_in": "r²SCAN+U (U = 1.4 eV on Ti)", "starting_structure": "a measured one from the Crystallography Open Database"}, "values": {"binding_energy_from_the_valence_band_top_eV": null, "range_over_the_sites_eV": 0.56, "counted_from": "the valence band's top"}, "ground_state": {"method": "r²SCAN+U", "program": "dft", "energy_above_hull_meV_per_atom": 14, "magnetic_order": "ferromagnetic", "kind_of_order_is_decided_in_this_method": false}, "notes_on_the_results": {"notes": ["The hole leaves the supercell charged, and the permittivity with which that is corrected for couldn't be calculated. So the energies are too low, by up to about 1.5 eV in a supercell of the usual size, and aren't counted as this crystal's values. The range over the sites needs no such correction.", "These are the figures that aren't counted. Ti1 457.37 eV and Ti2 456.81 eV. Their mean over the atoms is 457.00 eV.", "The spins were started in the crystal's ferromagnetic order. The calculated moment on Ti, if it is real, would split the line into a multiplet. The hole's spin is lined up with it in the cheaper way, and only that one energy is given.", "The DFT code warns that with a hole the electrons may not have ended in the intended state or in the lowest, so that energy is less sure.", "The remaining notes are on the crystal's structure and ground state.", "The crystal lies 14 meV per atom above another structure of this formula, one from our own calculations in space group Cmc2_1.", "The magnetic order is undecided, since the lowest states are too close to rank with confidence."]}, "run_times": {"this_property": ["r²SCAN+U single point (16 atoms, 48 k-points, spin-polarised): 13 s on 4 vCPUs (AMD EPYC).", "r²SCAN+U single point (16 atoms, 180 k-points, spin-polarised): 13 s on 16 vCPUs (AMD EPYC).", "r²SCAN+U ΔSCF core-level binding energy from a ground state and a core-hole run, 2 runs (64 atoms, 12 k-points, spin-polarised): 3.4 to 3.8 min each on 16 vCPUs (AMD EPYC).", "r²SCAN single point (16 atoms, 48 k-points, spin-polarised): 21 s on 4 vCPUs (AMD EPYC).", "r²SCAN ΔSCF core-level binding energy from a ground state and a core-hole run, 2 runs (64 atoms, 45 k-points, spin-polarised): 5.2 to 8.7 min each on 16 vCPUs (AMD EPYC).", "Together these used 5.7 vCPU-hours."]}}